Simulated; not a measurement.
{"formula": "Ba2GeSbTe5", "space_group": "Cmc2_1", "property": "plasma frequency and Fermi velocity", "method": {"name": "r²SCAN+rVV10", "program": "The DFT code and BoltzTraP2 26.3.1", "known_error": "In our tests on 28 metals, its plasma frequencies missed the measured ones by 13% in the median and were mostly too high, most of all in the magnets Fe and FeSn, at 1.7 and 2.6 times the measured."}, "notes": ["BoltzTraP2 interpolated the bands from 420 irreducible k-points. The sums over the Fermi surface are at 300 K, without spin–orbit coupling. The plasma frequency is Drude's, unscreened. All electrons are taken to have one mean free path λ, which isn't calculated. Correlations that make electrons heavier are left out."], "caution": "Some of these results are doubtful; see the notes after them.", "structure": {"cell": {"a": 4.809, "b": 20.027, "c": 13.29}, "sites": [["Ba", "4a", 0, 0.1144, 0], ["Ba", "4a", 0, 0.1219, 0.3749], ["Ge", "4a", 0, 0.4384, 0.2451], ["Sb", "4a", 0, 0.211, 0.6624], ["Te", "4a", 0, 0.0425, 0.6562], ["Te", "4a", 0, 0.2873, 0.017], ["Te", "4a", 0, 0.3127, 0.3191], ["Te", "4a", 0, 0.3534, 0.6859], ["Te", "4a", 0, 0.5004, 0.4191]], "relaxed_in": "r²SCAN+rVV10", "starting_structure": "a calculated one from the Alexandria database"}, "values": {"plasma_frequency_eV": 1.67, "rms_fermi_velocity_1e5_m_per_s": 7.0, "resistivity_times_mean_free_path_1e-16_ohm_m2": 126, "lowest_plasma_frequency_eV": 0.23, "highest_plasma_frequency_eV": 2.85, "resistivity_times_mean_free_path_along_best_axis_1e-16_ohm_m2": 43.5, "resistivity_times_mean_free_path_along_worst_axis_1e-16_ohm_m2": null}, "ground_state": {"method": "r²SCAN+rVV10", "program": "dft", "energy_above_hull_meV_per_atom": 26, "magnetic_order": "none"}, "notes_on_the_results": {"notes": ["The plasma frequency is 2.85 eV along a, 0.43 along c and 0.23 along b, with a root mean square of 1.67. On their own k-mesh, these sums have 0.077 states per eV and atom at the Fermi level.", "The resistivity times λ is 43.5 × 10⁻¹⁶ Ω m² along a, 1600 along c and 6100 along b, with a harmonic mean of 126. A product of over 999 isn't given as a value, since it is only rough, and the k-mesh's noise can make it far too low.", "Its free electrons move almost only along one direction. Such a metal often opens a gap by a Peierls distortion, which needs a larger cell or less symmetry than the relaxation allows."]}, "run_times": {"this_property": ["r²SCAN+rVV10 single point with band energies, 7 runs (18 atoms, 80 k-points): from 14 s (bands at 28 k-points) to 4.8 min (bands at 320 k-points) on 16 vCPUs, summing to 16 min.", "BoltzTraP2, band interpolation and Boltzmann transport, 4 runs (18 atoms, 4 bands): from 2 s (28 irreducible k-points) to 2 s (420 irreducible k-points) on 4 vCPUs (Intel Xeon), summing to 8 s.", "Together these used 4.3 vCPU-hours."]}}